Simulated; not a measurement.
{"formula": "Li2SeO4", "space_group": "R-3", "property": "effective masses", "method": {"name": "r²SCAN without spin–orbit coupling or phonons, as the bare bands' conductivity masses, averaged over each edge's carriers at 300 K", "program": "The DFT code and BoltzTraP2 26.3.1", "known_error": "We have no test on bands as narrow as its holes', whose masses depend strongly on the functional, and whose real carriers often hop as small polarons, while in our tests the electrons' masses of 12 semiconductors were 8% off HSE06's."}, "notes": ["A carrier's mass is the harmonic mean over directions.", "The distance to the next band is the least at one k-point, among the states within 0.1 eV of the edge.", "Coordinates of k are in the reciprocal axes of the conventional cell.", "The remaining notes are on the crystal's structure and ground state.", "The gap in r²SCAN is typically 20 to 30% too narrow, by our tests."], "structure": {"cell": {"a": 13.954, "c": 9.306}, "sites": [["Li", "18f", 0.0163, 0.2081, 0.0856], ["Li", "18f", 0.0196, 0.212, 0.4154], ["Se", "18f", 0.0147, 0.2126, 0.7503], ["O", "18f", 0.0039, 0.3244, 0.7486], ["O", "18f", 0.0786, 0.2086, 0.8967], ["O", "18f", 0.0812, 0.2094, 0.606], ["O", "18f", 0.1042, 0.215, 0.2501]], "relaxed_in": "r²SCAN", "starting_structure": "a measured one from the Crystallography Open Database"}, "values": {"electron_mass_mₑ": 0.75, "electron_masses_by_direction_mₑ": {"in the ab plane": 0.76, "along c": 0.75}, "electron_density_of_states_mass_mₑ": 0.73, "effective_density_of_conduction_states_at_300_K_per_cm3": 1.6e+19, "conduction_bottom_at": "Γ", "distance_to_the_next_conduction_band_eV": 0.93, "hole_mass_mₑ": 8.4, "hole_masses_by_direction_mₑ": {"in the ab plane": 7.8, "along c": 9.9}, "hole_density_of_states_mass_mₑ": 8.4, "effective_density_of_valence_states_at_300_K_per_cm3": 6.1e+20, "valence_top_at": "near k = (0, 0, 0.48)", "distance_to_the_next_valence_band_eV": 0.0}, "ground_state": {"method": "r²SCAN", "program": "dft", "energy_above_hull_meV_per_atom": 0, "magnetic_order": "none"}, "run_times": {"this_property": ["r²SCAN single point with band energies, 5 runs (42 atoms, 3×3×3 k-mesh): from 12 s (bands at 23 k-points) to 59 s (bands at 320 k-points) on 16 vCPUs (AMD EPYC), summing to 3.4 min.", "BoltzTraP2, band interpolation and Boltzmann transport (42 atoms, 13 bands, 294 irreducible k-points): 6 s on 4 vCPUs (AMD EPYC).", "Together these used 55 vCPU-minutes."]}}